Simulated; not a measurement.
{"formula": "Zn(BF4)2", "space_group": "C2/c", "property": "Bader charges", "method": {"name": "r²SCAN+rVV10, with Bader's analysis of the density", "program": "our DFT code", "known_error": "In our tests on over 100 crystals, our DFT code's and VASP's mean charges of an element differed by 0.01 e in the median, and by about 0.3 e at most, in perchlorates, where our DFT code's match a calculation with all the electrons."}, "notes": ["A Bader charge is not an oxidation state: in a salt it's usually smaller, and in an alloy it also counts how the atoms share the space.", "Our own script averages the atoms' charges, and gives any maximum of the density on a bond between two like atoms of a non-metal or metalloid to those atoms.", "The remaining notes are on the crystal's structure and ground state.", "The gap of a halide in r²SCAN+rVV10 is typically 25 to 35% too narrow, by our tests."], "caution": "The crystal's structure or ground state is in some doubt; see the notes after the results.", "values": {"mean_charges_e": {"Zn": 1.55, "B": 2.52, "F": -0.82}, "mean_basin_volumes_Å3": {"Zn": 9.3, "B": 1.0, "F": 14.1}}, "structure": {"cell": {"a": 12.189, "b": 6.234, "c": 8.811, "beta": 131.39}, "sites": [["Zn", "4e", 0, -0.0259, 0.25], ["B", "8f", 0.0929, 0.258, 0.537], ["F", "8f", 0.0534, 0.2255, 0.1468], ["F", "8f", 0.096, 0.2344, 0.7019], ["F", "8f", 0.1675, 0.0789, 0.5389], ["F", "8f", 0.1484, 0.4477, 0.5459]], "relaxed_in": "r²SCAN+rVV10", "starting_structure": "a calculated one from the Alexandria database"}, "ground_state": {"method": "r²SCAN+rVV10", "program": "our DFT code", "energy_above_hull_meV_per_atom": 40, "magnetic_order": "none"}, "notes_on_the_results": {"notes": ["The remaining notes are on the crystal's structure and ground state.", "The crystal lies 40 meV per atom above another structure of this formula, one from our own calculations in space group P-3."]}, "run_times": {"this_property": ["Our DFT code, r²SCAN+rVV10 single point with Bader charges (22 atoms, 144 k-points): 17 s on 16 vCPUs (AMD EPYC)."]}}